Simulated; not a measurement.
{"material": "amorphous Sn₅₃Zn₄₇ oxide", "family": "amorphous oxide semiconductors", "design": {"base": "Sn", "second": "Zn", "second_percent": 47, "third": null, "third_percent": 0, "fourth": null, "fourth_percent": 0}, "nominal_atomic_percent": {"O": 60.47, "Sn": 20.95, "Zn": 18.58}, "method": "One cell of this glass, which learned potentials quenched from the melt and DFT then relaxed. One cell's values scatter about the glass's. Springs kept the hot anions from pairing. So fast a quench leaves more disorder than a real glass has, and the composition may really crystallise or unmix. VASP then calculated the cells in r²SCAN+rVV10 at one k-point, without spin. A cell counts as relaxed if no force is over 0.15 eV/Å. A learned potential proposes how the ions follow a strain or a field, and directions in which it slides are pinned. That can leave one cell's modulus a fifth too high. The moduli are Voigt's averages, an upper bound. Neighbours are counted within 1.32 times the cation's usual distance to its three nearest anions, and their means are over the cations. The mean bond length averages each kind of bond's median. The formation energy is from the elements' crystals and molecules, whose runs had their own cutoff and k-meshes, with no correction. The electrons' responses are plain r²SCAN's. The spectrum is of independent electrons on a finer mesh, with the empty bands raised by HSE06's shift. Tauc's line is fitted where α is 30,000 to 200,000 per cm, and no gap is given where it ends well below the cells' lowest transitions. The index is at 633 nm, from ε∞ in a finite field, with that spectrum's dispersion.", "check_against_measurements": {"summary": "Against measurements on dense films and bulk glasses of oxides and oxynitrides, this method's mean error, and its root-mean-square error in a change, were: density 1% low and 5% (45 cases); Young's modulus 18% low and 21% (29 cases); index 1% high and 3% (34 cases); dielectric constant κ 3% low and 37% (76 cases); Tauc gap 13% low and 23% (31 cases, and 1 with no value). Over amorphous materials of all sorts, they were 1% high and 2% for 50 bond lengths, and 1% high and 13% for 53 coordination numbers. No formation energy or thermal conductivity was compared.", "properties": {"density": {"bar": "met", "least_change_taken_as_resolved": "12%"}, "Young's modulus": {"bar": "missed, with an error in a change of 21% (23% among films), against a bar of 11% and 64% for predicting no change", "least_change_taken_as_resolved": "26%"}, "refractive index": {"bar": "missed, with an error in a change of 4.1% among films, against a bar of 3.5% and 19% for predicting no change", "least_change_taken_as_resolved": "7%"}, "dielectric constant κ": {"bar": "missed, with an error in a change of 37% (45% among films), against a bar of 15% and 90% for predicting no change", "least_change_taken_as_resolved": "57%"}, "mean bond length": {"bar": "missed, with an error in a change of 2.7% among films, against a bar of 2% and 22% for predicting no change", "least_change_taken_as_resolved": "4%"}, "mean coordination number": {"bar": "missed, with an error in a change of 13% (15% among films), against a bar of 10% and 69% for predicting no change", "least_change_taken_as_resolved": "17%"}}}, "atoms_in_the_cell": {"O": 61, "Sn": 21, "Zn": 19}, "density_g_per_cm3": 6.088, "youngs_modulus_gpa": 106.986, "mean_coordination": 5.2, "mean_bond_length_angstrom": 2.047, "formation_energy_ev_per_atom": -1.663, "bulk_modulus_gpa": 106.587, "shear_modulus_gpa": 40.138, "failures": [], "structure_from_the_learned_potential": {"cubic_cell_side_angstrom": 10.884, "positions_angstrom": {"O": [[7.235, 5.43, 9.487], [2.029, 10.397, 9.981], [4.224, 3.158, 5.86], [7.404, 2.679, 3.212], [0.366, 1.73, 10.24], [9.499, 2.311, 5.231], [4.149, 9.615, 0.648], [10.433, 10.329, 4.326], [5.382, 6.881, 3.451], [1.783, 8.282, 4.153], [3.608, 6.728, 10.417], [5.646, 1.603, 1.502], [9.024, 0.737, 10.653], [8.483, 2.235, 8.353], [1.545, 6.836, 7.491], [3.11, 1.547, 8.464], [8.008, 5.832, 4.608], [5.715, 8.845, 6.054], [9.597, 7.432, 7.902], [0.367, 1.641, 7.589], [1.764, 3.976, 7.281], [2.353, 5.409, 4.783], [9.293, 7.138, 10.469], [9.826, 4.326, 10.625], [0.139, 9.42, 1.321], [2.438, 0.237, 5.782], [7.745, 5.262, 1.889], [4.606, 6.423, 6.126], [0.721, 9.582, 7.318], [8.9, 10.833, 7.127], [7.202, 3.434, 5.774], [1.109, 2.722, 4.577], [3.027, 1.494, 0.686], [10.301, 9.702, 9.583], [2.956, 7.097, 2.114], [9.663, 4.564, 7.358], [2.548, 4.323, 2.234], [6.021, 7.519, 0.823], [7.778, 10.115, 1.505], [7.473, 8.482, 4.099], [3.433, 9.236, 8.276], [1.255, 7.382, 10.252], [7.457, 6.705, 6.931], [9.102, 7.687, 2.057], [6.508, 0.898, 5.365], [7.729, 9.099, 9.818], [4.973, 9.826, 3.157], [5.73, 7.582, 8.912], [7.754, 2.722, 0.475], [4.059, 4.958, 8.43], [10.441, 4.852, 4.946], [5.288, 4.185, 3.271], [0.451, 6.079, 2.046], [10.837, 1.409, 1.946], [5.046, 4.254, 0.311], [4.174, 1.611, 3.768], [9.989, 3.85, 2.538], [5.798, 0.199, 9.872], [1.964, 4.307, 10.306], [10.215, 7.763, 5.331], [2.197, 10.697, 2.526]], "Sn": [[5.702, 2.656, 4.556], [7.966, 1.647, 6.496], [9.187, 9.105, 0.42], [9.817, 2.552, 0.68], [0.973, 4.513, 3.419], [9.886, 0.681, 8.812], [4.584, 8.19, 2.056], [3.464, 4.844, 6.525], [7.09, 0.734, 0.385], [4.08, 0.456, 2.165], [9.303, 6.243, 6.228], [8.592, 3.972, 4.14], [0.108, 3.306, 6.392], [1.191, 0.241, 0.777], [6.416, 3.686, 1.66], [5.249, 5.793, 9.857], [0.391, 8.128, 8.678], [7.812, 7.327, 8.894], [2.278, 10.783, 7.73], [6.347, 7.136, 5.253], [9.539, 5.838, 1.096]], "Zn": [[6.245, 10.003, 4.631], [3.971, 0.712, 9.967], [9.379, 8.718, 3.716], [2.112, 5.914, 0.728], [3.235, 3.426, 0.624], [4.556, 8.092, 7.331], [8.592, 4.104, 8.999], [2.263, 5.78, 9.029], [10.074, 9.656, 6.114], [7.203, 7.178, 2.401], [2.854, 1.953, 5.132], [3.827, 5.547, 3.326], [1.728, 2.811, 9.05], [10.626, 1.28, 3.854], [5.804, 9.085, 10.279], [1.145, 8.043, 2.37], [1.64, 10.118, 4.367], [1.452, 7.241, 5.623], [2.946, 8.602, 10.14]]}}, "structure_relaxed_by_dft": {"cubic_cell_side_angstrom": 10.872, "positions_angstrom": {"O": [[7.229, 5.424, 9.482], [2.018, 10.394, 9.964], [4.224, 3.154, 5.854], [7.399, 2.662, 3.204], [0.361, 1.737, 10.222], [9.482, 2.307, 5.233], [4.156, 9.606, 0.626], [10.42, 10.316, 4.319], [5.373, 6.877, 3.447], [1.81, 8.277, 4.155], [3.595, 6.715, 10.401], [5.639, 1.603, 1.493], [9.015, 0.733, 10.641], [8.48, 2.234, 8.35], [1.532, 6.826, 7.488], [3.119, 1.546, 8.447], [7.995, 5.824, 4.599], [5.701, 8.852, 6.045], [9.587, 7.421, 7.892], [0.374, 1.625, 7.572], [1.766, 3.973, 7.278], [2.347, 5.398, 4.782], [9.273, 7.13, 10.453], [9.823, 4.328, 10.614], [0.134, 9.413, 1.321], [2.437, 0.234, 5.78], [7.742, 5.249, 1.891], [4.594, 6.427, 6.122], [0.704, 9.584, 7.321], [8.882, 10.82, 7.119], [7.189, 3.437, 5.772], [1.105, 2.715, 4.576], [3.018, 1.495, 0.685], [10.287, 9.69, 9.582], [2.95, 7.092, 2.109], [9.653, 4.558, 7.349], [2.544, 4.309, 2.237], [6.017, 7.48, 0.807], [7.758, 10.103, 1.507], [7.473, 8.477, 4.101], [3.413, 9.223, 8.272], [1.238, 7.366, 10.252], [7.447, 6.698, 6.923], [9.095, 7.679, 2.053], [6.502, 0.894, 5.363], [7.724, 9.097, 9.792], [4.98, 9.812, 3.131], [5.72, 7.578, 8.9], [7.75, 2.727, 0.468], [4.074, 4.934, 8.425], [10.43, 4.847, 4.943], [5.288, 4.181, 3.273], [0.45, 6.076, 2.058], [10.824, 1.41, 1.946], [5.039, 4.258, 0.317], [4.174, 1.593, 3.768], [9.984, 3.838, 2.539], [5.804, 0.213, 9.844], [1.949, 4.296, 10.299], [10.21, 7.754, 5.321], [2.201, 10.669, 2.517]], "Sn": [[5.696, 2.645, 4.551], [7.951, 1.649, 6.497], [9.17, 9.096, 0.42], [9.81, 2.556, 0.678], [0.972, 4.506, 3.422], [9.878, 0.673, 8.799], [4.584, 8.174, 2.037], [3.469, 4.837, 6.523], [7.084, 0.736, 0.381], [4.078, 0.454, 2.156], [9.298, 6.236, 6.216], [8.58, 3.967, 4.131], [0.112, 3.296, 6.389], [1.187, 0.245, 0.775], [6.409, 3.682, 1.658], [5.245, 5.794, 9.852], [0.387, 8.119, 8.672], [7.799, 7.318, 8.879], [2.266, 10.779, 7.726], [6.339, 7.14, 5.25], [9.532, 5.837, 1.095]], "Zn": [[6.237, 10.004, 4.612], [3.968, 0.697, 9.954], [9.378, 8.718, 3.703], [2.103, 5.907, 0.73], [3.235, 3.426, 0.622], [4.54, 8.097, 7.319], [8.58, 4.102, 8.993], [2.254, 5.763, 9.015], [10.051, 9.636, 6.106], [7.201, 7.166, 2.41], [2.848, 1.953, 5.13], [3.822, 5.543, 3.331], [1.736, 2.802, 9.044], [10.611, 1.275, 3.855], [5.797, 9.086, 10.254], [1.146, 8.043, 2.378], [1.644, 10.113, 4.361], [1.458, 7.224, 5.613], [2.933, 8.585, 10.139]]}}, "run_times": ["melt and quench on the learned potential PET-MAD-S 1.6, 6 runs (99 to 101 atoms): 5,002 to 11,891 s each on 4 vCPUs (AMD EPYC, Intel Xeon).", "r²SCAN+rVV10 relaxation in VASP, 6 runs (99 to 101 atoms): 692 to 1,777 s each on 16 vCPUs (AMD EPYC, Intel Xeon).", "r²SCAN response to a field in VASP, 4 runs (99 to 101 atoms): 1,557 to 2,090 s each on 16 vCPUs (Intel Xeon).", "r²SCAN+rVV10 force constants in VASP, 4 runs (99 to 101 atoms): 1,580 to 1,918 s each on 16 vCPUs (AMD EPYC, Intel Xeon).", "r²SCAN+rVV10 elastic constants in VASP, 6 runs (99 to 101 atoms): 2,300 to 3,432 s each on 16 vCPUs (AMD EPYC, Intel Xeon).", "HSE06 levels in VASP, 4 runs (99 to 101 atoms): 222 to 334 s each on 16 vCPUs (AMD EPYC, Intel Xeon).", "r²SCAN optical spectrum in VASP, 4 runs (99 to 101 atoms): 1,175 to 1,762 s each on 16 vCPUs (AMD EPYC, Intel Xeon)."]}